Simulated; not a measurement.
{"formula": "Ba2SiO4", "space_group": "Pnma", "property": "relaxed structure and ground state", "method": {"name": "revPBE", "program": "dft", "in_general": "The crystal is relaxed with density functional theory in a plane-wave PAW code, using revPBE, a GGA functional, with spin. DFT starts from a learned potential's guess (PET-MAD or PET-OMat) where that lies near the starting structure, and from the starting structure too where the guess goes far. A few collinear magnetic orders are tried wherever a moment survives, and the relaxation keeps the starting symmetry unless such an order lowers it. All this is at 0 K, for perfectly ordered crystals, without zero-point energy, spin–orbit coupling, a Hubbard U or long-range dispersion forces."}, "values": {"volume_Å3_per_atom": 16.95, "density_g_per_cm3": 5.13, "formation_energy_eV_per_atom": -2.827, "band_gap_eV": 4.69, "least_direct_gap_eV": 4.69, "magnetic_order": "none"}, "structure": {"cell": {"a": 7.61, "b": 5.925, "c": 10.525}, "sites": [["Ba", "4c", 0.0023, 0.25, 0.1952], ["Ba", "4c", 0.3361, 0.25, 0.923], ["Si", "4c", 0.2755, 0.25, 0.5799], ["O", "4c", 0.1924, 0.25, 0.4323], ["O", "4c", 0.4924, 0.25, 0.5782], ["O", "8d", 0.1996, 0.0196, 0.6507]], "relaxed_in": "revPBE", "starting_structure": "a calculated one from the Materials Project", "before_relaxation": {"space_group": "Pnma", "cell": {"a": 7.559, "b": 5.828, "c": 10.284}, "sites": [["Ba", "4c", 0.0081, 0.25, 0.1937], ["Ba", "4c", 0.3398, 0.25, 0.9149], ["Si", "4c", 0.2717, 0.25, 0.5801], ["O", "4c", 0.1927, 0.25, 0.4303], ["O", "4c", 0.4873, 0.25, 0.5839], ["O", "8d", 0.1935, 0.0198, 0.6509]]}}, "notes_on_the_results": {"notes": ["Relaxed Ba₂SiO₄: space group Pnma, 28 atoms in the primitive cell, 16.95 Å³ per atom, 5.13 g/cm³", "Neighbours: Ba1 has 9 O at 2.71 to 3.21 Å. Ba2 has 10 O at 2.62 to 3.34 Å and 1 Si at 3.34 Å [1 more O at 3.82 Å]. Si has 4 O (1 at 1.65, 2 at 1.66 and 1 at 1.68 Å) [SiO₄ tetrahedron]. O1 has 1 Si at 1.68 Å and 5 Ba at 2.71 to 3.11 Å. O2 has 1 Si at 1.65 Å and 4 Ba (1 at 2.62, 1 at 2.88 and 2 at 3.21 Å). O3 has 1 Si at 1.66 Å and 5 Ba at 2.75 to 3.34 Å. The shortest Ba–Ba distance is 3.83 Å.", "Formation energy: −2.827 eV per atom, from bcc Ba (space group Im-3m), Si (space group Fd-3m) and O₂ molecules.", "Magnetism: no moments survive from a start with parallel spins.", "Band gap (revPBE): 4.69 eV, direct, at Γ."]}, "run_times": {"this_calculation": ["revPBE single point, 2 runs (28 atoms): 40 s (80 k-points) and 62 s (24 k-points, spin-polarised) on 4 vCPUs (Intel Xeon).", "revPBE relaxation (28 atoms, 24 k-points, 8 steps): 3.0 min on 4 vCPUs (Intel Xeon).", "revPBE single point with band energies (28 atoms, 24 k-points, bands at 57 k-points): 18 s on 16 vCPUs (Intel Xeon).", "revPBE single point with band energies (28 atoms, 24 k-points, bands at 4 k-points): 14 s on 4 vCPUs (Intel Xeon).", "Together these used 24 vCPU-minutes."]}}